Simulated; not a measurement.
{"material": "amorphous SiO₂/largely crystalline HfO₂ with an oxide layer of Na", "family": "dipole layers between amorphous silica and largely crystalline hafnia", "design": {"dopant": "Na", "codopant": null, "share": 50}, "added_cations_1e14_per_cm2": {"Na": 7.26}, "method": "Learned potentials made this structure. NEP89 quenched the two films, and PET-MAD relaxed them, and then, with every mass set to 25 u, melted the middle of the stack at 5000 K, held it at 3200 K for 4.5 ps, cooled it to 1400 K in 9 ps and then to 100 K, and relaxed it. r²SCAN at 500 eV (PAW, Γ point, dipole correction) then relaxed it for up to 12 steps, towards 0.12 eV/Å. Atoms tagged 0 stayed where the potentials put them, and those tagged 2 moved as one body. The undoped stacks' and crystalline oxides' values were calculated beforehand in the DFT code, with the same PAW files. A threshold shift is the vacuum step of a blank, which is the same stack with a layer of HfO₂, less this stack's.", "check_against_measurements": "This method missed its check: for six elements, differences between mean shifts were 0.32 V off, where 0.25 was allowed and predicting no change gives 0.44. That supports a large change's direction, and not its size. The other quantities are unchecked. No measured shift was compared for Na.", "limits": "There is no silicon channel, gate metal or fixed charge, and the layer was put at the interface by hand. The potentials have no explicit long-range electrostatics. PET-MAD's energies favour large dipoles more than r²SCAN's do, so it probably exaggerates differences between layers. The slab's free faces can set its gap. The melt's height is fixed by an assumed volume for each oxide, which the added thickness mostly repeats.", "note": "This is one small glass. Its step scatters from glass to glass by 0.6 to 1.2 V, depending on the layer, so only the mean of many is a prediction. A state's shares are as the DFT code divides it among the atoms, and another division would give other shares.", "zero_of_the_shifts": "The blank only adds HfO₂ to HfO₂, which should shift nothing, yet its vacuum step lies 0.26 ± 0.05 V from that of the stack with no layer, for an unknown cause. So the zero of these shifts is unsure by about that much, and those from the blank were mostly more negative than the measured ones.", "threshold_shift_of_all_cells_V": {"mean": -1.595, "standard_error": 0.097, "cells": 127, "mean_from_the_stack_with_no_layer": -1.33}, "r2SCAN": {"vacuum_step_hafnia_less_silica_eV": -0.887, "slab_gap_eV": 3.485, "highest_filled_state_shares": {"Si": 0.06, "O": 0.94, "Hf": 0.0, "Na": 0.01}, "lowest_empty_state_shares": {"Si": 0.0, "O": 0.41, "Hf": 0.46, "Na": 0.12}, "threshold_shift_V": -0.508, "largest_force_left_eV_per_angstrom": 0.075, "dopants": {"Na": {"effective_coordination_number": 4.06, "oxygen_bond_angstrom": 2.354, "share_of_its_oxygens_on_Si": 0.57, "share_of_its_oxygens_on_Hf": 0.6}}, "Si_O_Si_bridges": 43, "oxygens_on_one_Si": 10, "O_O_bonds": 0}, "structure_from_the_learned_potentials": {"cell_angstrom": [10.5, 10.5, 28.0], "elements": "Si O O Si O O O O O O O O O O Si O O O O Si O Si O Si O O O Si O O Si O Si Si O O O O O Si O O Si Si Si Si Si O O O O O O Si Si O O O Si Si Si Si O O O O O O Si Si O O O O Hf O O Hf Hf O O Hf O O O O O Hf Hf O O Hf Hf O O Hf O O O O O Hf O O O Hf Hf Hf O O Hf O O O Hf O O O O O O O O Hf O Hf Hf Hf Hf O O O O O O O O Hf Hf Hf Hf O O O Na Na O Na Na O O O Na Na Na Na", "tags": "100111110011010010000000101011011001100100010100000110010011110011111001221221222221111112221121211121212221121212221122112211212111221212221111111111111111", "positions_angstrom": [[5.504, 5.014, 9.875], [6.033, 1.217, 6.363], [3.886, 8.082, 8.679], [1.532, 5.026, 12.705], [10.296, 0.787, 12.169], [8.9, 6.721, 12.126], [0.045, 0.729, 9.242], [6.438, 3.691, 9.93], [4.447, 2.524, 8.09], [1.002, 2.716, 5.326], [1.955, 3.958, 11.526], [7.922, 1.804, 11.189], [8.086, 0.843, 8.049], [1.498, 7.846, 9.859], [3.244, 1.565, 8.62], [6.092, 9.52, 7.895], [1.467, 6.65, 12.271], [9.304, 9.105, 8.098], [6.905, 5.936, 6.092], [1.547, 9.244, 5.93], [5.449, 5.414, 8.342], [9.769, 4.477, 8.559], [0.288, 3.91, 7.459], [2.596, 6.413, 6.053], [7.901, 0.287, 13.269], [10.462, 9.365, 5.651], [8.577, 9.996, 10.511], [6.982, 0.121, 7.066], [10.444, 4.682, 12.71], [4.081, 4.514, 10.395], [2.14, 1.703, 5.941], [8.215, 4.301, 11.56], [5.652, 8.066, 14.42], [4.805, 9.402, 8.866], [7.857, 9.764, 5.997], [8.972, 3.226, 9.229], [3.636, 7.437, 11.334], [8.753, 5.523, 7.869], [1.642, 5.239, 5.455], [3.39, 3.259, 11.166], [5.622, 3.816, 6.191], [9.032, 7.354, 6.034], [8.516, 5.862, 6.305], [8.668, 0.504, 11.838], [4.952, 2.414, 6.539], [0.669, 10.041, 12.843], [9.152, 8.893, 6.463], [4.192, 6.049, 6.034], [2.104, 0.169, 5.389], [2.278, 7.878, 5.348], [9.487, 4.816, 5.444], [2.898, 2.064, 10.108], [1.224, 10.484, 14.292], [5.515, 5.344, 6.706], [2.284, 7.912, 8.431], [5.405, 9.118, 10.375], [2.138, 6.531, 7.608], [2.01, 1.713, 7.577], [9.198, 0.033, 8.99], [2.1, 7.851, 11.393], [9.452, 5.315, 11.599], [7.873, 3.207, 10.441], [3.814, 0.082, 8.457], [1.738, 9.137, 7.534], [10.125, 5.315, 10.015], [1.923, 9.361, 11.992], [2.402, 4.841, 14.002], [4.149, 2.689, 12.407], [5.208, 7.743, 11.265], [0.465, 4.179, 5.869], [3.65, 2.209, 5.592], [5.927, 6.384, 10.683], [7.38, 9.992, 22.607], [2.132, 2.981, 22.624], [4.791, 10.055, 16.832], [2.132, 9.986, 22.612], [4.575, 6.478, 22.674], [2.318, 8.437, 18.506], [6.004, 2.982, 21.133], [9.819, 2.985, 22.67], [7.379, 2.989, 22.6], [0.759, 9.987, 21.141], [9.821, 6.489, 22.664], [7.215, 7.857, 14.767], [0.845, 4.618, 16.965], [8.984, 3.38, 18.169], [9.398, 9.44, 15.276], [9.023, 7.735, 13.978], [7.5, 4.699, 18.56], [2.132, 6.489, 22.623], [4.575, 2.976, 22.668], [0.761, 2.988, 21.15], [2.217, 4.784, 18.502], [0.991, 6.438, 18.985], [10.144, 4.736, 20.855], [2.449, 1.057, 18.566], [2.168, 8.234, 20.661], [5.053, 9.52, 14.86], [9.559, 0.692, 17.067], [4.809, 6.843, 15.135], [7.416, 8.236, 20.656], [10.36, 6.408, 17.09], [10.143, 8.238, 20.849], [3.244, 6.727, 17.87], [2.171, 4.739, 20.668], [8.674, 8.237, 22.238], [3.424, 1.229, 22.246], [8.258, 0.638, 15.352], [9.171, 2.41, 15.256], [7.418, 4.744, 20.652], [5.116, 6.395, 17.216], [4.575, 9.979, 22.671], [3.757, 9.828, 18.902], [9.821, 9.987, 22.664], [8.671, 1.236, 22.235], [7.415, 1.237, 20.649], [1.066, 10.077, 18.953], [2.727, 9.63, 16.682], [10.143, 1.24, 20.851], [4.888, 1.23, 20.849], [1.453, 1.493, 16.762], [8.653, 6.298, 17.923], [4.893, 4.733, 20.858], [3.424, 8.228, 22.246], [6.263, 3.079, 18.942], [5.302, 2.98, 16.957], [8.671, 4.736, 22.238], [0.674, 10.099, 16.222], [6.006, 9.982, 21.138], [1.443, 2.933, 18.969], [5.007, 2.677, 15.117], [0.732, 8.218, 17.07], [2.168, 1.241, 20.661], [4.892, 8.23, 20.855], [6.087, 6.263, 19.005], [7.381, 6.488, 22.617], [10.094, 8.866, 12.761], [0.762, 6.487, 21.146], [6.01, 6.483, 21.143], [3.427, 4.73, 22.251], [10.269, 2.7, 16.874], [4.166, 1.44, 17.608], [6.633, 0.728, 16.567], [5.627, 8.359, 17.355], [7.59, 8.138, 18.442], [4.744, 4.53, 13.854], [6.412, 4.788, 16.822], [5.422, 1.111, 13.357], [9.499, 7.887, 10.192], [10.101, 6.608, 15.127], [3.881, 4.334, 17.488], [5.662, 8.005, 12.775], [2.454, 6.895, 14.922], [7.942, 1.394, 18.572], [2.778, 2.514, 14.466], [0.6, 2.268, 10.594]]}, "structure_after_r2SCAN": {"cell_angstrom": [10.5, 10.5, 28.0], "elements": "Si O O Si O O O O O O O O O O Si O O O O Si O Si O Si O O O Si O O Si O Si Si O O O O O Si O O Si Si Si Si Si O O O O O O Si Si O O O Si Si Si Si O O O O O O Si Si O O O O Hf O O Hf Hf O O Hf O O O O O Hf Hf O O Hf Hf O O Hf O O O O O Hf O O O Hf Hf Hf O O Hf O O O Hf O O O O O O O O Hf O Hf Hf Hf Hf O O O O O O O O Hf Hf Hf Hf O O O Na Na O Na Na O O O Na Na Na Na", "tags": "100111110011010010000000101011011001100100010100000110010011110011111001221221222221111112221121211121212221121212221122112211212111221212221111111111111111", "positions_angstrom": [[5.53, 4.992, 9.863], [6.033, 1.217, 6.363], [3.886, 8.082, 8.679], [1.615, 5.001, 12.697], [10.396, 0.788, 12.038], [8.986, 6.691, 12.026], [0.06, 0.751, 9.187], [6.456, 3.667, 9.948], [4.447, 2.524, 8.09], [1.002, 2.716, 5.326], [1.997, 3.926, 11.512], [7.951, 1.765, 11.161], [8.086, 0.843, 8.049], [1.545, 7.779, 9.866], [3.244, 1.565, 8.62], [6.092, 9.52, 7.895], [1.573, 6.631, 12.271], [9.304, 9.105, 8.098], [6.905, 5.936, 6.092], [1.547, 9.244, 5.93], [5.449, 5.414, 8.342], [9.769, 4.477, 8.559], [0.288, 3.91, 7.459], [2.596, 6.413, 6.053], [8.055, 0.185, 13.177], [10.462, 9.365, 5.651], [8.619, 9.975, 10.445], [6.982, 0.121, 7.066], [10.521, 4.666, 12.69], [4.106, 4.513, 10.393], [2.14, 1.703, 5.941], [8.294, 4.25, 11.554], [5.909, 7.988, 14.267], [4.805, 9.402, 8.866], [7.857, 9.764, 5.997], [8.961, 3.218, 9.197], [3.756, 7.408, 11.376], [8.753, 5.523, 7.869], [1.642, 5.239, 5.455], [3.427, 3.236, 11.143], [5.622, 3.816, 6.191], [9.032, 7.354, 6.034], [8.516, 5.862, 6.305], [8.774, 0.474, 11.748], [4.952, 2.414, 6.539], [0.796, 10.035, 12.664], [9.152, 8.893, 6.463], [4.192, 6.049, 6.034], [2.104, 0.169, 5.389], [2.278, 7.878, 5.348], [9.487, 4.816, 5.444], [2.895, 2.057, 10.097], [1.375, 10.466, 14.101], [5.515, 5.344, 6.706], [2.284, 7.912, 8.431], [5.436, 9.125, 10.35], [2.138, 6.531, 7.608], [2.01, 1.713, 7.577], [9.219, 0.037, 8.952], [2.211, 7.814, 11.372], [9.529, 5.268, 11.568], [7.898, 3.181, 10.431], [3.814, 0.082, 8.457], [1.738, 9.137, 7.534], [10.198, 5.256, 9.993], [2.074, 9.365, 11.857], [2.548, 4.79, 13.944], [4.239, 2.624, 12.326], [5.32, 7.726, 11.208], [0.465, 4.179, 5.869], [3.65, 2.209, 5.592], [6.005, 6.361, 10.621], [7.78, 9.842, 22.277], [2.532, 2.831, 22.294], [5.117, 9.957, 16.649], [2.532, 9.835, 22.282], [4.976, 6.328, 22.343], [2.68, 8.293, 18.198], [6.404, 2.831, 20.803], [10.22, 2.834, 22.34], [7.78, 2.838, 22.27], [1.159, 9.836, 20.811], [10.221, 6.338, 22.334], [7.45, 7.758, 14.68], [1.211, 4.497, 16.656], [9.381, 3.307, 17.883], [9.647, 9.33, 15.14], [9.229, 7.685, 13.846], [7.88, 4.6, 18.242], [2.532, 6.338, 22.293], [4.976, 2.826, 22.338], [1.162, 2.837, 20.82], [2.588, 4.654, 18.18], [1.37, 6.307, 18.672], [10.545, 4.585, 20.525], [2.77, 0.935, 18.236], [2.568, 8.083, 20.331], [5.296, 9.434, 14.687], [9.893, 0.642, 16.832], [5.063, 6.722, 14.882], [7.816, 8.085, 20.326], [10.718, 6.272, 16.811], [10.543, 8.087, 20.519], [3.574, 6.59, 17.526], [2.571, 4.588, 20.338], [9.074, 8.086, 21.908], [3.824, 1.078, 21.916], [8.535, 0.561, 15.186], [9.414, 2.332, 15.012], [7.818, 4.593, 20.322], [5.462, 6.244, 16.93], [4.975, 9.828, 22.341], [4.119, 9.685, 18.608], [10.221, 9.836, 22.334], [9.071, 1.086, 21.905], [7.815, 1.086, 20.319], [1.394, 9.92, 18.607], [3.04, 9.61, 16.444], [10.544, 1.089, 20.521], [5.288, 1.079, 20.519], [1.781, 1.414, 16.444], [9.034, 6.205, 17.676], [5.294, 4.582, 20.528], [3.824, 8.078, 21.916], [6.677, 2.943, 18.625], [5.7, 2.838, 16.692], [9.072, 4.585, 21.908], [0.96, 9.993, 16.026], [6.406, 9.832, 20.808], [1.798, 2.802, 18.651], [5.378, 2.532, 14.86], [1.153, 8.044, 16.7], [2.568, 1.09, 20.331], [5.292, 8.079, 20.525], [6.456, 6.126, 18.694], [7.781, 6.337, 22.287], [10.236, 8.845, 12.564], [1.162, 6.336, 20.816], [6.41, 6.332, 20.813], [3.827, 4.579, 21.921], [10.613, 2.629, 16.552], [4.498, 1.369, 17.377], [6.941, 0.654, 16.417], [5.941, 8.224, 17.098], [7.95, 8.051, 18.087], [4.947, 4.453, 13.711], [6.787, 4.667, 16.508], [5.669, 1.049, 13.124], [9.592, 7.894, 10.181], [10.324, 6.494, 14.886], [4.277, 4.224, 17.212], [5.957, 7.994, 12.636], [2.756, 6.894, 14.782], [8.343, 1.32, 18.296], [3.069, 2.384, 14.375], [0.621, 2.336, 10.488]]}, "run_times": ["melt and quench of 2 cells with the learned potential PET-MAD, 64 runs (156 atoms): 2,113 to 5,849 s each on 4 vCPUs (AMD EPYC, Intel Xeon).", "r²SCAN relaxation, 127 runs (156 atoms): 108 to 734 s each on 16 vCPUs (AMD EPYC, Intel Xeon).", "HSE06 single point, 4 runs (156 atoms): 373 to 751 s each on 16 vCPUs (AMD EPYC, Intel Xeon)."]}